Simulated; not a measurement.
{"formula": "Be2SeS", "space_group": "P-4m2", "property": "spin–orbit splittings at the band edges", "method": {"name": "r²SCAN with spin–orbit coupling", "program": "dft", "known_error": "In our tests on 11 semiconductors with no atom heavier than tellurium, r²SCAN's split-off energies were typically 5% under the measured ones (in Carrier and Wei, arXiv:cond-mat/0403409), while its gaps are usually too narrow, and its spin splittings have had only one test against measurement (Sakano et al., arXiv:1205.3005)."}, "notes": ["The bands, and so the gap, were made self-consistent with spin–orbit coupling, with no atom moved.", "The remaining notes are on the crystal's structure and ground state.", "The gap in r²SCAN is typically 20 to 30% too narrow, by our tests."], "caution": "The crystal's structure or ground state is in some doubt; see the notes after the results.", "structure": {"cell": {"a": 3.547, "c": 5.014}, "sites": [["Be", "2g", 0, 0.5, 0.2634], ["Se", "1a", 0, 0, 0], ["S", "1c", 0.5, 0.5, 0.5]], "relaxed_in": "r²SCAN", "starting_structure": "a calculated one, made by putting other elements into a structure from the Materials Project or the Crystallography Open Database and relaxing it with the learned potential PET-OMat"}, "values": {"r²SCAN_gap_without_the_coupling_eV": 2.97, "r²SCAN_gap_with_the_coupling_eV": 2.87, "valence_top_at": "Γ", "conduction_bottom_at": "M", "valence_split_off_energy_eV": 0.29, "valence_spin_splitting_meV": 0, "valence_spin_splitting_coefficient_α_eV_Å": "under 0.05", "conduction_spin_splitting_meV": 0, "conduction_spin_splitting_coefficient_α_eV_Å": "under 0.05"}, "ground_state": {"method": "r²SCAN", "program": "dft", "energy_above_hull_meV_per_atom": 16, "magnetic_order": "none"}, "notes_on_the_results": {"notes": ["Without the coupling, the valence edge at Γ has three levels within 114 meV. With it, the second pair of levels there lies 81 meV lower than the first, and the third 348 meV lower. That fits one threefold level which the crystal field has split, with a split-off energy of 292 meV, though the levels' orbitals weren't examined.", "Without the coupling, the conduction edge isn't a threefold level that lies clear of the other bands, so it gets no split-off energy.", "Spins at the valence edge: the band's two branches lie within 1 meV of each other. Near Γ they have no splitting that is linear in k, or one with a coefficient under 0.05 eV Å.", "Spins at the conduction edge: the band's two branches lie within 1 meV of each other. Near M they have no splitting that is linear in k, or one with a coefficient under 0.05 eV Å.", "The remaining notes are on the crystal's structure and ground state.", "Another structure of this formula, one from Alexandria in space group I-42d, lies 6 meV per atom below the crystal."]}, "run_times": {"this_property": ["r²SCAN+SOC single point with band energies (4 atoms, 150 k-points, with a search for the band edges over many further k-points): 51 s on 4 vCPUs (Intel Xeon)."]}}